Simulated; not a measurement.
{"formula": "YTa3N6", "space_group": "P2_1/m", "property": "vacancy", "of": {"defect": "Y vacancy", "charge": 0}, "method": {"name": "r²SCAN supercell, relaxed in a fixed cell", "program": "dft", "known_error": "In 25 pure metals the vacancy's energy was 0.3 eV from the measured one on average and up to 1.1 eV off, and five vacancies other than O's in compounds with a gap were 0.2 to 1.1 eV too low; no alloy or metallic compound was checked, and of magnetic compounds only two oxides, whose O vacancies were 0.3 and 0.9 eV too high."}, "notes": ["It is in a supercell of 80 atoms that repeats every 10.3 Å.", "In the compound the chemical potential of Y is at most its element's, and wherever it is lower, the vacancy costs less by as much.", "Only the neutral defect was calculated, though in a crystal with a gap a charged one may cost less.", "The values leave out spin–orbit coupling."], "caution": "Some of these results are doubtful; see the notes after them.", "values": {"formation_energy_with_its_atom_put_in_its_element_eV": 7.81, "the_same_with_no_atom_moved_eV": 10.34, "element_as": "hcp Y (space group P6_3/mmc, ferromagnetic in r²SCAN, unlike the real metal; the moments lower that metal by about 40 meV per Y atom)", "change_of_net_moment_muB": 1.0}, "structure": {"cell": {"a": 8.531, "b": 3.151, "c": 8.862, "beta": 107.64}, "sites": [["Y", "2e", 0.0761, 0.25, 0.1959], ["Ta", "2e", 0.1641, 0.25, 0.5853], ["Ta", "2e", 0.4849, 0.25, 0.3273], ["Ta", "2e", 0.6807, 0.25, 0.0098], ["N", "2e", 0.1389, 0.25, 0.9496], ["N", "2e", 0.3866, 0.25, 0.5332], ["N", "2e", 0.4719, 0.25, 0.0956], ["N", "2e", 0.6928, 0.25, 0.767], ["N", "2e", 0.7542, 0.25, 0.2732], ["N", "2e", 0.9259, 0.25, 0.5918]], "relaxed_in": "r²SCAN", "starting_structure": "a calculated one from the Alexandria database"}, "ground_state": {"method": "r²SCAN", "program": "dft", "energy_above_hull_meV_per_atom": 58, "magnetic_order": "none"}, "notes_on_the_results": {"notes": ["In the unrelaxed cell, electrons or holes crowd the bands, for which our own rough estimate has taken 0.21 eV off. Without such corrections, relaxing gains 2.74 eV.", "Relaxing moves the nearest atoms: 7 N by 0.03 to 0.51 Å outwards. The distances that shorten by 0.4 Å or more, to under 3.6 Å, are 1 N–Ta from 3.85 to 2.01 Å, 1 N–N from 2.88 to 1.31 Å, 1 N–Ta from 3.85 to 2.24 Å, 1 N–Y from 5.05 to 2.47 Å, 1 N–Y from 4.37 to 2.51 Å, 1 N–Y from 3.03 to 2.56 Å and 17 more, which may include new bonds. Further out, 2 N move by 2.1 to 3.0 Å.", "The crystal's gap in r²SCAN is 0.84 eV, and the vacancy leaves no level deep in it, and no free electrons or holes. Its filled levels lie up to about 0.1 eV above the valence band.", "One N lies 7.1 Å away, about as far as the supercell reaches, yet its bond to one Ta, which is 5.5 Å from the defect, goes from 2.23 to 2.07 Å. So the distortion may be that of the defect and its copies together, and a lone one's may differ. A learned potential (PET-OMat) gave DFT its first guess. It also pushed the atoms around this vacancy to look for other minima, and the lowest that it reached in that way led DFT to a higher form. Eight further starting structures for DFT had a new bond between two of the vacancy's anions, or one anion moved into the empty site. One of the second kind gave the lowest form. Also relaxed: the same site from a pushed guess, 0.25 eV higher (its largest move is N's 1.03 Å, its shortest new contact is N–N at 1.31 Å and its highest filled level lies about 0.5 eV above the valence band); the same site from its first guess, 0.32 eV higher (its largest move is Ta's 0.49 Å and its shortest new contact is N–Y at 2.56 Å); the same site from a starting structure with bonded anions, 0.34 eV higher (its largest move is N's 1.20 Å and its shortest new contact is N–N at 1.33 Å); the same site from a starting structure with an anion in the empty site, 0.41 eV higher; the same site from a starting structure with bonded anions, 0.63 eV higher; the same site from a starting structure with bonded anions, 0.71 eV higher; the same site from a starting structure with bonded anions, 0.90 eV higher.", "The remaining notes are on the crystal's structure and ground state.", "At its size, the gap in r²SCAN is typically 20 to 40% too narrow, by our tests, and can be under half the real one."]}, "run_times": {"this_property": ["The learned potential PET-OMat, relaxations of a supercell with a vacancy (79 atoms, 1 defect position): 77 s on 16 vCPUs (AMD EPYC).", "r²SCAN relaxation in a fixed cell, 21 runs (16 k-points): from 42 s (79 atoms, 6 steps) to 3.9 min (79 atoms, 25 steps) on 16 vCPUs (AMD EPYC), summing to 39 min.", "r²SCAN single point, 26 runs: from 49 s (79 atoms, 16 k-points, spin-polarised) to 2.8 min (79 atoms, 45 k-points, spin-polarised) on 16 vCPUs (AMD EPYC), summing to 35 min.", "r²SCAN single point, 2 runs (20 atoms): 12 s (64 k-points) and 13 s (180 k-points) on 4 vCPUs.", "Together these used 20 vCPU-hours.", "Its runs, timed or not, include those on the perfect crystal, but not any shared ones behind its element's energy."]}}